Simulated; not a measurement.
{"formula": "SrGdAuSe3", "space_group": "Cmcm", "property": "Mössbauer parameters", "of": {"nucleus": "197Au"}, "method": {"name": "r²SCAN+rVV10", "program": "dft", "known_error": "Those of linear gold(I) were 11 to 38% too small, and those of square-planar gold(III) up to 1.9 mm/s off, most of all where the measured one is near zero. These runs use the DFT code's usual PAW data, as the ground state did."}, "notes": ["The hyperfine field rests on the calculated magnetic order, leaves out its orbital and dipolar parts, which can be as large, and isn't given as a value. It has hardly been tested at this nucleus, and may be several times off.", "Spin–orbit coupling is left out, which can move the gradients at and beside Gd and Au. In our tests it moved some heavy elements' by next to nothing, and Bi's in Bi₂Se₃ by over half.", "The gradients are those of the magnetic state, whose order, uneven filling of the orbitals or slight distortion can give a site a gradient or an asymmetry that the structure's symmetry forbids.", "Where the asymmetry is near 1, the signs and Vzz's axis say little.", "The remaining notes are on the crystal's structure and ground state.", "The gap in r²SCAN+rVV10 is typically 20 to 30% too narrow, by our tests.", "r²SCAN+rVV10 can choose the wrong magnetic order, or give one to a crystal that really has none."], "caution": "The crystal's structure or ground state is in some doubt; see the notes after the results.", "values": {"sites": {"Au": {"isomer_shift_mm_per_s": null, "quadrupole_splitting_mm_per_s": 1.16, "Vzz_1e21_V_per_m2": 9.81, "asymmetry": 0.85, "Vzz_axis": "along a", "contact_hyperfine_field_T": null}}}, "structure": {"cell": {"a": 4.142, "b": 13.745, "c": 10.665}, "sites": [["Sr", "4c", 0, 0.243, 0.25], ["Gd", "4a", 0, 0, 0], ["Au", "4c", 0, 0.5322, 0.25], ["Se", "4c", 0, 0.9105, 0.25], ["Se", "8f", 0, 0.3558, 0.5557]], "relaxed_in": "r²SCAN+rVV10", "starting_structure": "a calculated one from the Alexandria database"}, "ground_state": {"method": "r²SCAN+rVV10", "program": "dft", "energy_above_hull_meV_per_atom": 36, "magnetic_order": "antiferromagnetic", "kind_of_order_is_decided_in_this_method": false}, "notes_on_the_results": {"notes": ["The parameters are for atoms at rest. Velocities are for the γ ray of 77.3 keV. The splitting has the sign of eQVzz, for the ground level's tabulated quadrupole moment Q of +547 mb (Stone, IAEA, INDC(NDS)-0833, 2021).", "At Au the isomer shift comes out as −0.86 mm/s.", "At Au the calculation gives a contact hyperfine field of zero.", "By Löwdin's projections in the DFT code, Au's d orbitals hold 9.71 electrons, and dxy + dx²−y² − (dxz + dyz)/2 − dz² is −0.01, with z along the axis of Vzz. These counts move charge from anions to cations, so they compare only between sites with like neighbours, and to about 0.03 electron. A positive imbalance makes Vzz more positive, but uneven p orbitals, which aren't counted, often outweigh it.", "The isomer shift is against a source in Pt, from the density at the nucleus by a straight line that is fitted to the measured shifts of 12 sites. It misses those by nearly a fifth of their range, so the shift isn't given as a value.", "The remaining notes are on the crystal's structure and ground state.", "The magnetic order is undecided, since the lowest states are too close to rank with confidence.", "The gap depends on the order: in r²SCAN+rVV10 and on the same k-points, another state, with a net moment of 7.0 μB per formula unit, has a gap that is 0.15 eV narrower."]}, "run_times": {"this_property": ["r²SCAN+rVV10 single point with electric field gradients (12 atoms, 144 k-points, spin-polarised): 82 s on 4 vCPUs (Intel Xeon).", "r²SCAN+rVV10 single point (12 atoms, 144 k-points, spin-polarised): 54 s on 16 vCPUs (Intel Xeon).", "Together these used 20 vCPU-minutes."]}}